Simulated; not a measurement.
{"formula": "PuMo2Si2C", "space_group": "P4/mmm", "property": "plasma frequency and Fermi velocity", "method": {"name": "r²SCAN", "program": "The DFT code and BoltzTraP2 26.3.1", "known_error": "In our tests on 28 metals, its plasma frequencies missed the measured ones by 13% in the median and were mostly too high, most of all in the magnets Fe and FeSn, at 1.7 and 2.6 times the measured."}, "notes": ["BoltzTraP2 interpolated the bands from 1806 irreducible k-points. The sums over the Fermi surface are at 300 K, without spin–orbit coupling. The plasma frequency is Drude's, unscreened. All electrons are taken to have one mean free path λ, which isn't calculated. Correlations that make electrons heavier are left out.", "In reality an actinide's 5f bands are much changed by spin–orbit coupling and by correlation, which are left out, so these figures are only a rough guide wherever those bands reach the Fermi level.", "These are the figures of the magnetic order that is given, and can change much with that order.", "The remaining notes are on the crystal's structure and ground state.", "A partly filled 5f shell has several states in r²SCAN, and a calculation can end in one that is up to 0.1 eV per atom above the lowest, with another gap and another ranking of the magnetic orders. In our tests, r²SCAN's volumes for metals with moments on plutonium ran from 6% too small to 10% too large.", "The ground state's moments on plutonium are the spins alone, without the orbital moments that spin–orbit coupling brings. The real moments on plutonium, and their order, may be quite different, and in many such metals they vanish.", "DFT can miss strong correlation in the 5f bands of plutonium, so the real states at the Fermi level may be quite different.", "r²SCAN can give a metal moments that are too large, or that the real one lacks, and can choose the wrong order."], "values": {"plasma_frequency_eV": 2.46, "rms_fermi_velocity_1e5_m_per_s": 3.31, "resistivity_times_mean_free_path_1e-16_ohm_m2": 28.3, "lowest_plasma_frequency_eV": 2.26, "highest_plasma_frequency_eV": 2.82, "resistivity_times_mean_free_path_along_best_axis_1e-16_ohm_m2": 21.8, "resistivity_times_mean_free_path_along_worst_axis_1e-16_ohm_m2": 33.4}, "structure": {"cell": {"a": 4.197, "c": 5.326}, "sites": [["Pu", "1a", 0, 0, 0], ["Mo", "2e", 0, 0.5, 0.5], ["Si", "2h", 0.5, 0.5, 0.2209], ["C", "1b", 0, 0, 0.5]], "relaxed_in": "r²SCAN", "starting_structure": "a calculated one, made by putting other elements into a structure from the Materials Project or the Crystallography Open Database and relaxing it with the learned potential PET-OMat"}, "ground_state": {"method": "r²SCAN", "program": "dft", "energy_above_hull_meV_per_atom": 0, "magnetic_order": "antiferromagnetic"}, "notes_on_the_results": {"notes": ["The plasma frequency is 2.26 eV in the ab plane and 2.82 along c, with a root mean square of 2.46. On their own k-mesh, these sums have 0.33 states per eV and atom at the Fermi level.", "The resistivity times λ is 33.4 × 10⁻¹⁶ Ω m² in the ab plane and 21.8 along c, with a harmonic mean of 28.3."]}, "run_times": {"this_property": ["r²SCAN single point with band energies, 11 runs (12 atoms, 490 k-points, spin-polarised): from 23 s (bands at 54 k-points) to 98 s (bands at 602 k-points) on 16 vCPUs, summing to 11 min.", "BoltzTraP2, band interpolation and Boltzmann transport, 5 runs (12 atoms, 18 bands): from 6 s (54 irreducible k-points) to 31 s (1,806 irreducible k-points) on 4 vCPUs (AMD EPYC), summing to 65 s.", "Together these used 2.9 vCPU-hours."]}}